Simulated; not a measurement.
{"formula": "HfNb2C2", "space_group": "Immm", "property": "vacancy", "of": {"defect": "Hf vacancy", "charge": 0}, "method": {"name": "r²SCAN supercell, relaxed in a fixed cell", "program": "dft", "known_error": "In 25 pure metals the vacancy's energy was 0.3 eV from the measured one on average and up to 1.1 eV off; no alloy or metallic compound was checked, and of magnetic compounds only two oxides, whose O vacancies were 0.3 and 0.9 eV too high."}, "notes": ["It is in a supercell of 50 atoms that repeats every 9.3 Å.", "In the compound the chemical potential of Hf is at most its element's, and wherever it is lower, the vacancy costs less by as much.", "The values leave out spin–orbit coupling."], "values": {"formation_energy_with_its_atom_put_in_its_element_eV": 5.96, "the_same_with_no_atom_moved_eV": 6.28, "element_as": "hcp Hf (space group P6_3/mmc)", "change_of_net_moment_muB": 0.0}, "structure": {"cell": {"a": 3.224, "b": 4.368, "c": 9.864}, "sites": [["Hf", "2a", 0, 0, 0], ["Nb", "4i", 0, 0, 0.3148], ["C", "4j", 0.5, 0, 0.1655]], "relaxed_in": "r²SCAN", "starting_structure": "a calculated one from the Alexandria database"}, "ground_state": {"method": "r²SCAN", "program": "dft", "energy_above_hull_meV_per_atom": 45, "magnetic_order": "none"}, "notes_on_the_results": {"notes": ["Relaxing moves the nearest atoms: 4 C by 0.05 Å outwards.", "A learned potential (PET-OMat) gave DFT its first guess, and found no other low minimum by pushing the atoms around this vacancy."]}, "run_times": {"this_property": ["The learned potential PET-OMat, relaxations of a supercell with a vacancy (49 atoms, 1 defect position): 27 s on 16 vCPUs (AMD EPYC).", "r²SCAN relaxation in a fixed cell (49 atoms, 3×3×3 k-mesh, 4 steps): 5 s on one H100 GPU.", "r²SCAN relaxation in a fixed cell (50 atoms, 3×3×3 k-mesh, 4 steps): 29 s on 16 vCPUs (Intel Xeon 6975P-C).", "r²SCAN single point, 2 runs (49 atoms): 25 s (3×3×3 k-mesh, spin-polarised) and 2.0 min (240 k-points) on 16 vCPUs (AMD EPYC).", "r²SCAN single point, 3 runs: from 23 s (5 atoms, 270 k-points) to 2.1 min (49 atoms, 3×3×3 k-mesh, spin-polarised) on 4 vCPUs, summing to 3.5 min.", "r²SCAN single point (5 atoms, 2,400 k-points): 1.7 min on 4 vCPUs (Intel Xeon).", "Together these used 74 vCPU-minutes and 5 s of an H100.", "Its runs, timed or not, include those on the perfect crystal, but not any shared ones behind its element's energy."]}}